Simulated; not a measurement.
{"material": "amorphous Hf₂Sc₂O₇ on monolayer WSe₂", "family": "amorphous insulators on monolayer channels", "design": {"channel": "WSe2", "host": "Hf", "guest": "Sc", "share": 0.5, "nitrogen": 0}, "what": "one periodic stack of amorphous Hf₂Sc₂O₇ and monolayer WSe₂, with two interfaces", "formula": "Hf22Sc22W12H8O81Se24", "method": "A stack is periodic, with one perfect trigonal prismatic sheet of 12 formula units between the two faces of a film of the insulator. The film was melted and quenched alone by the learned potential PET-MAD, with every mass set to 25 u, and four hydrogens on each face, which extra anions balance (two H₂O in an oxide). Restraints kept it within 21 Å, the anions apart, and each hydrogen on an anion near its face. That potential, with D3's dispersion, laid the sheet on the film and set the stack's height. Then r²SCAN+rVV10 relaxed its atoms for up to about eight steps at Γ, and r²SCAN at one other k-point lined up the sheet and the film's middle by the potentials at their atoms. The insulator's edges are medians over 6 cells of the glass alone, which PET-MAD quenched and r²SCAN relaxed. They are from PBE0 with 1/ε∞ of exact exchange, in one snapshot of PET-MAD's zero-point and 300 K vibrations. The sheet is cut from the 2H crystal, as r²SCAN+rVV10 relaxes that. Its edges are the free sheet's in HSE06, each moved as spin–orbit coupling moves r²SCAN's. The code is our DFT code, but for the crystal, the spin–orbit shifts and the glass's ε∞, which are VASP's.", "check_against_measurements": {"summary": "This method failed its check, against 20 barriers for holes by photoemission on MoS₂ and WS₂ of one or more layers. A change of insulator was 1.31 eV off (root mean square), where 0.5 was allowed and predicting no change gives 1.28. The values were 1.0 eV off, and the worst, one each of TiO₂ and ZnO, 2.5 eV. Three changes of channel on silica were 0.95 eV off, against 0.57. Six conduction edges by internal photoemission were from 0.4 eV too low to 1.4 eV too high. These figures are from before hydrogen was tethered to the anions in the melt. The channel's gap, which the barrier for electrons subtracts, is unchecked, as are the density, the permittivity and the bonds.", "properties": {}}, "caveats": ["The barriers rest on the dipoles of the film's faces, which the potential and the assumed amount of hydrogen set, and the standard errors leave that out. The potential feels no long-range field, and nothing keeps a film unpolarised. So a stack's barriers are for the film's middle, between faces whose own can differ by 2 eV. An insulator that is grown on a sheet may meet it quite differently, and its screening of the sheet's gap isn't included.", "A stack has a gap if r²SCAN gives it over 0.3 eV at its one k-point. The others are averaged in, and the mean is unsound if they are the majority.", "By our own rule, a cell is partly crystallised if its cations' strongest Bragg peak is over half a perfect crystal's. Glassy ones have 0.15 to 0.4 of it, and some lie between.", "The hybrid's gaps of these glasses can miss those of real films by about 2 eV either way. Silica's is 9.9 eV against a measured 8.9 (Afanas'ev and Stesmans, 2000).", "The quick quench leaves defects in some films, such as molecules of water, or silicon with under four anions."], "this_stack": {"electron_barrier_ev": 1.866, "hole_barrier_ev": 2.451, "r2scan_gap_at_one_k_point_ev": 2.253}, "mean_of_all_stacks": {"electron_barrier_ev": 2.032, "hole_barrier_ev": 2.284, "percent_with_a_gap": 100.0}, "partly_crystallised": false, "strongest_bragg_peak_of_the_cations": 0.238, "closest_pair_across_without_hydrogen": {"atoms": "Se–O", "angstrom": 2.76}, "hydrogens_on_no_anion": 0, "oxygens_with_two_or_more_hydrogens": 0, "quench_ps": 15.0, "structure_from_learned_potential": {"lattice_angstrom": [[11.424, 0.0, 0.0], [-5.712, 9.894, 0.0], [0.0, 0.0, 25.164]], "sites_fractional": [["W", 0.1679, 0.6776, 0.0754], ["Se", 0.8343, 0.3437, 0.0086], ["Se", 0.8349, 0.3426, 0.1405], ["W", 0.3344, 0.0092, 0.0745], ["Se", 0.0017, 0.6763, 0.0087], ["Se", 0.0007, 0.6772, 0.1413], ["W", 0.1692, 0.1768, 0.073], ["Se", 0.8347, 0.8428, 0.008], ["Se", 0.8349, 0.8447, 0.1406], ["W", 0.3347, 0.5108, 0.0747], ["Se", 0.0017, 0.1776, 0.0073], ["Se", 0.0037, 0.177, 0.1381], ["W", 0.5014, 0.8439, 0.0747], ["Se", 0.1678, 0.5119, 0.0095], ["Se", 0.1678, 0.5096, 0.1411], ["W", 0.5019, 0.3438, 0.0744], ["Se", 0.1681, 0.0085, 0.0077], ["Se", 0.1676, 0.0106, 0.1399], ["W", 0.6685, 0.6772, 0.0746], ["Se", 0.3362, 0.3451, 0.0081], ["Se", 0.3342, 0.3429, 0.1401], ["W", 0.8349, 0.01, 0.0737], ["Se", 0.5014, 0.677, 0.0086], ["Se", 0.5016, 0.6772, 0.1407], ["W", 0.6677, 0.176, 0.0746], ["Se", 0.3342, 0.8425, 0.0085], ["Se", 0.3354, 0.8441, 0.1413], ["W", 0.8348, 0.5106, 0.0749], ["Se", 0.5014, 0.1765, 0.0085], ["Se", 0.5013, 0.1764, 0.1403], ["W", 0.0011, 0.843, 0.0745], ["Se", 0.6687, 0.5105, 0.0086], ["Se", 0.6676, 0.5104, 0.1407], ["W", 0.0019, 0.344, 0.0741], ["Se", 0.6675, 0.0099, 0.0082], ["Se", 0.6696, 0.0102, 0.1406], ["O", 0.7931, 0.9634, 0.7001], ["O", 0.6749, 0.303, 0.3643], ["O", 0.5552, 0.7092, 0.6902], ["O", 0.2812, 0.7432, 0.6056], ["O", 0.1705, 0.7941, 0.523], ["Sc", 0.6906, 0.9312, 0.3501], ["Sc", 0.2892, 0.8015, 0.4567], ["Sc", 0.0266, 0.1208, 0.2996], ["Hf", 0.2014, 0.9747, 0.3581], ["Sc", 0.7849, 0.6101, 0.7216], ["Sc", 0.3578, 0.276, 0.3082], ["O", 0.5854, 0.4148, 0.5052], ["O", 0.4575, 0.9066, 0.521], ["Hf", 0.8259, 0.3893, 0.6561], ["O", 0.1842, 0.6941, 0.395], ["O", 0.2835, 0.5964, 0.7016], ["Sc", 0.4202, 0.7765, 0.6645], ["O", 0.9049, 0.8348, 0.4337], ["O", 0.5649, 0.8456, 0.6063], ["O", 0.8483, 0.2313, 0.6256], ["O", 0.437, 0.877, 0.7293], ["Sc", 0.0483, 0.8664, 0.4865], ["O", 0.4693, 0.857, 0.41], ["Hf", 0.068, 0.8785, 0.6635], ["Sc", 0.2055, 0.2331, 0.7348], ["Sc", 0.5236, 0.8881, 0.8003], ["Sc", 0.5313, 0.6181, 0.3484], ["Sc", 0.5133, 0.0993, 0.3646], ["Hf", 0.1067, 0.6112, 0.723], ["O", 0.7174, 0.4875, 0.643], ["O", 0.8629, 0.5024, 0.2795], ["O", 0.8554, 0.758, 0.6559], ["O", 0.5533, 0.1113, 0.4429], ["Sc", 0.9532, 0.1221, 0.6581], ["O", 0.2796, 0.6358, 0.5025], ["Hf", 0.9025, 0.0286, 0.5336], ["Hf", 0.486, 0.0793, 0.7212], ["O", 0.6719, 0.7401, 0.4003], ["O", 0.5278, 0.7797, 0.3127], ["Hf", 0.8576, 0.7777, 0.3554], ["O", 0.5148, 0.6093, 0.4938], ["O", 0.4154, 0.2995, 0.5994], ["Sc", 0.4624, 0.7245, 0.5411], ["O", 0.503, 0.4312, 0.3482], ["O", 0.4661, 0.6711, 0.7984], ["O", 0.3494, 0.3898, 0.6841], ["O", 0.2029, 0.9199, 0.4326], ["O", 0.6971, 0.8683, 0.5032], ["O", 0.7963, 0.0606, 0.4199], ["Hf", 0.2787, 0.5608, 0.8301], ["O", 0.5865, 0.4905, 0.7347], ["O", 0.538, 0.3282, 0.2638], ["O", 0.0235, 0.7197, 0.6076], ["O", 0.1649, 0.356, 0.4229], ["O", 0.9772, 0.2268, 0.3531], ["O", 0.0903, 0.2881, 0.6931], ["O", 0.6704, 0.0864, 0.3343], ["Hf", 0.6842, 0.4546, 0.3225], ["O", 0.0637, 0.136, 0.5913], ["O", 0.0535, 0.5078, 0.653], ["Hf", 0.4455, 0.5461, 0.7372], ["O", 0.1017, 0.4208, 0.5718], ["O", 0.8542, 0.9347, 0.3209], ["O", 0.9277, 0.1494, 0.2435], ["O", 0.708, 0.6443, 0.308], ["O", 0.3427, 0.5719, 0.3684], ["O", 0.127, 0.5629, 0.7956], ["Hf", 0.8311, 0.6322, 0.5823], ["O", 0.3651, 0.7751, 0.8545], ["O", 0.2352, 0.4674, 0.8982], ["Sc", 0.0248, 0.6141, 0.3364], ["O", 0.7763, 0.3206, 0.4716], ["O", 0.0238, 0.4941, 0.4954], ["Sc", 0.5044, 0.3383, 0.6743], ["O", 0.8397, 0.5835, 0.3794], ["Sc", 0.663, 0.0637, 0.6008], ["O", 0.4679, 0.0014, 0.6366], ["Hf", 0.1818, 0.4303, 0.4958], ["O", 0.2052, 0.994, 0.6076], ["O", 0.0973, 0.0735, 0.3727], ["O", 0.9711, 0.4409, 0.3802], ["O", 0.5513, 0.0731, 0.7916], ["O", 0.0895, 0.0621, 0.496], ["O", 0.1915, 0.0783, 0.2771], ["O", 0.1429, 0.7982, 0.7111], ["O", 0.8525, 0.6281, 0.4991], ["O", 0.3812, 0.5595, 0.5917], ["O", 0.0578, 0.0321, 0.6992], ["O", 0.6405, 0.2477, 0.6884], ["Hf", 0.7227, 0.7198, 0.4785], ["O", 0.1735, 0.5918, 0.3026], ["Hf", 0.7088, 0.8116, 0.6417], ["Hf", 0.3479, 0.7494, 0.342], ["O", 0.7562, 0.0989, 0.5283], ["O", 0.0581, 0.1214, 0.7945], ["Sc", 0.0228, 0.1538, 0.4217], ["O", 0.0365, 0.802, 0.3284], ["O", 0.6579, 0.6481, 0.5813], ["O", 0.2885, 0.3416, 0.5214], ["O", 0.3744, 0.1707, 0.7181], ["O", 0.6597, 0.2306, 0.5682], ["O", 0.8615, 0.769, 0.765], ["O", 0.8835, 0.4739, 0.5785], ["Sc", 0.208, 0.4456, 0.6445], ["O", 0.7186, 0.9121, 0.8139], ["Sc", 0.8112, 0.238, 0.3811], ["Hf", 0.2362, 0.1612, 0.5579], ["Hf", 0.5691, 0.2369, 0.5031], ["O", 0.9929, 0.2329, 0.4985], ["O", 0.8956, 0.5149, 0.7223], ["Sc", 0.8894, 0.5072, 0.4457], ["Sc", 0.6218, 0.9824, 0.4653], ["O", 0.8931, 0.8401, 0.5424], ["O", 0.371, 0.1014, 0.5269], ["Hf", 0.3347, 0.9339, 0.5743], ["Hf", 0.1509, 0.428, 0.3496], ["Hf", 0.4799, 0.4719, 0.5541], ["O", 0.21, 0.3239, 0.3031], ["Sc", 0.8849, 0.947, 0.765], ["O", 0.345, 0.9254, 0.3287], ["O", 0.3739, 0.1578, 0.3604], ["Hf", 0.1023, 0.6096, 0.5693], ["O", 0.812, 0.9917, 0.6037], ["Hf", 0.8782, 0.3075, 0.5376], ["O", 0.2862, 0.4116, 0.7852], ["H", 0.5503, 0.2857, 0.2328], ["H", 0.1937, 0.0378, 0.2437], ["H", 0.8768, 0.5051, 0.2418], ["H", 0.9187, 0.2268, 0.2361], ["H", 0.6938, 0.8251, 0.8292], ["H", 0.2726, 0.4223, 0.9182], ["H", 0.0593, 0.171, 0.8255], ["H", 0.3131, 0.8078, 0.8726]]}, "structure_after_r2scan": {"lattice_angstrom": [[11.424, 0.0, 0.0], [-5.712, 9.894, 0.0], [0.0, 0.0, 25.164]], "sites_fractional": [["W", 0.2279, 0.6854, 0.0877], ["Se", 0.8955, 0.3523, 0.0211], ["Se", 0.8948, 0.3524, 0.1535], ["W", 0.3949, 0.0174, 0.0864], ["Se", 0.061, 0.6844, 0.0208], ["Se", 0.0605, 0.6855, 0.1537], ["W", 0.2289, 0.1856, 0.0856], ["Se", 0.8938, 0.852, 0.0206], ["Se", 0.8948, 0.8527, 0.1537], ["W", 0.3942, 0.519, 0.0875], ["Se", 0.0613, 0.1863, 0.0201], ["Se", 0.0654, 0.1852, 0.1527], ["W", 0.561, 0.852, 0.0871], ["Se", 0.2277, 0.5193, 0.0217], ["Se", 0.2278, 0.5187, 0.1546], ["W", 0.5614, 0.3526, 0.0867], ["Se", 0.2277, 0.017, 0.0199], ["Se", 0.2283, 0.0183, 0.1517], ["W", 0.7277, 0.6855, 0.0872], ["Se", 0.3956, 0.354, 0.0202], ["Se", 0.3937, 0.3509, 0.1532], ["W", 0.8957, 0.0196, 0.0872], ["Se", 0.5607, 0.6851, 0.021], ["Se", 0.5612, 0.6856, 0.1538], ["W", 0.7287, 0.1851, 0.0872], ["Se", 0.3941, 0.8504, 0.0205], ["Se", 0.3949, 0.8524, 0.1538], ["W", 0.8939, 0.5187, 0.0872], ["Se", 0.5623, 0.1855, 0.0206], ["Se", 0.5611, 0.1846, 0.1525], ["W", 0.0601, 0.851, 0.0866], ["Se", 0.7282, 0.5194, 0.0206], ["Se", 0.7268, 0.5186, 0.1536], ["W", 0.0621, 0.3519, 0.0877], ["Se", 0.7282, 0.0187, 0.0208], ["Se", 0.7284, 0.018, 0.1534], ["O", 0.7744, 0.958, 0.6962], ["O", 0.6736, 0.3246, 0.3702], ["O", 0.5364, 0.705, 0.6865], ["O", 0.2622, 0.7389, 0.6018], ["O", 0.1537, 0.7915, 0.5197], ["Sc", 0.6765, 0.9413, 0.3447], ["Sc", 0.276, 0.8034, 0.4534], ["Sc", 0.0134, 0.1255, 0.2937], ["Hf", 0.1912, 0.9768, 0.3556], ["Sc", 0.7646, 0.603, 0.7174], ["Sc", 0.3503, 0.2819, 0.3056], ["O", 0.5707, 0.4099, 0.5024], ["O", 0.4435, 0.907, 0.5184], ["Hf", 0.8081, 0.3851, 0.6518], ["O", 0.1719, 0.6974, 0.3918], ["O", 0.2646, 0.591, 0.697], ["Sc", 0.4011, 0.7722, 0.6605], ["O", 0.8882, 0.8394, 0.4312], ["O", 0.5469, 0.8403, 0.6024], ["O", 0.8298, 0.2265, 0.6207], ["O", 0.4193, 0.8726, 0.7257], ["Sc", 0.0303, 0.8615, 0.4833], ["O", 0.4544, 0.8443, 0.4094], ["Hf", 0.0467, 0.8717, 0.659], ["Sc", 0.1864, 0.2284, 0.7313], ["Sc", 0.5038, 0.8822, 0.7972], ["Sc", 0.5251, 0.6293, 0.3401], ["Sc", 0.5082, 0.1253, 0.358], ["Hf", 0.0869, 0.6055, 0.7185], ["O", 0.6989, 0.4818, 0.6395], ["O", 0.8508, 0.4972, 0.2778], ["O", 0.8355, 0.7513, 0.6517], ["O", 0.5342, 0.1055, 0.4363], ["Sc", 0.9333, 0.1167, 0.6541], ["O", 0.261, 0.6341, 0.4993], ["Hf", 0.885, 0.0224, 0.5296], ["Hf", 0.4695, 0.0754, 0.7181], ["O", 0.6597, 0.7452, 0.3946], ["O", 0.5156, 0.7907, 0.3073], ["Hf", 0.8568, 0.7986, 0.3511], ["O", 0.4958, 0.6037, 0.489], ["O", 0.3963, 0.2964, 0.5959], ["Sc", 0.4463, 0.7207, 0.5368], ["O", 0.4967, 0.4423, 0.3415], ["O", 0.4454, 0.6654, 0.7946], ["O", 0.3297, 0.3845, 0.6802], ["O", 0.186, 0.9193, 0.4299], ["O", 0.6787, 0.8617, 0.4993], ["O", 0.7799, 0.0589, 0.4158], ["Hf", 0.258, 0.5556, 0.8267], ["O", 0.566, 0.4861, 0.7307], ["O", 0.5338, 0.3041, 0.2712], ["O", 0.003, 0.7135, 0.6031], ["O", 0.1555, 0.3558, 0.4185], ["O", 0.9656, 0.2265, 0.3505], ["O", 0.071, 0.283, 0.6892], ["O", 0.6649, 0.1045, 0.3296], ["Hf", 0.6814, 0.4669, 0.3219], ["O", 0.0463, 0.134, 0.5874], ["O", 0.0341, 0.5016, 0.6487], ["Hf", 0.4243, 0.5416, 0.733], ["O", 0.0836, 0.4167, 0.5671], ["O", 0.8345, 0.9414, 0.3126], ["O", 0.9218, 0.1824, 0.2412], ["O", 0.7077, 0.656, 0.3043], ["O", 0.3339, 0.5742, 0.3614], ["O", 0.1082, 0.5583, 0.7909], ["Hf", 0.8109, 0.627, 0.5772], ["O", 0.3422, 0.7692, 0.8501], ["O", 0.2088, 0.4631, 0.8948], ["Sc", 0.0131, 0.6179, 0.3333], ["O", 0.7595, 0.3124, 0.4683], ["O", 0.0048, 0.4907, 0.4907], ["Sc", 0.4856, 0.3338, 0.6709], ["O", 0.8356, 0.5977, 0.3762], ["Sc", 0.6438, 0.057, 0.5956], ["O", 0.4503, 0.9968, 0.633], ["Hf", 0.1657, 0.4287, 0.4914], ["O", 0.1855, 0.989, 0.604], ["O", 0.0595, 0.0489, 0.3667], ["O", 0.9611, 0.4434, 0.3778], ["O", 0.5341, 0.0679, 0.7883], ["O", 0.0736, 0.0587, 0.4924], ["O", 0.1848, 0.0847, 0.276], ["O", 0.1242, 0.7926, 0.7058], ["O", 0.8329, 0.6255, 0.4939], ["O", 0.3625, 0.555, 0.5871], ["O", 0.037, 0.0259, 0.6949], ["O", 0.6236, 0.2431, 0.6852], ["Hf", 0.7036, 0.7159, 0.4716], ["O", 0.1624, 0.5965, 0.2998], ["Hf", 0.6898, 0.8059, 0.638], ["Hf", 0.3359, 0.7526, 0.3395], ["O", 0.7415, 0.094, 0.5239], ["O", 0.0413, 0.1151, 0.791], ["Sc", 0.0096, 0.1513, 0.4175], ["O", 0.0287, 0.8067, 0.3233], ["O", 0.6376, 0.642, 0.5782], ["O", 0.2698, 0.3373, 0.5172], ["O", 0.3568, 0.1663, 0.7148], ["O", 0.6384, 0.2212, 0.5631], ["O", 0.8461, 0.7649, 0.7594], ["O", 0.8636, 0.4679, 0.5738], ["Sc", 0.1882, 0.4393, 0.6398], ["O", 0.6992, 0.9048, 0.8089], ["Sc", 0.802, 0.2418, 0.3811], ["Hf", 0.2182, 0.1575, 0.5542], ["Hf", 0.5512, 0.2307, 0.4981], ["O", 0.9775, 0.2308, 0.493], ["O", 0.877, 0.5097, 0.7182], ["Sc", 0.867, 0.5007, 0.4409], ["Sc", 0.6046, 0.9782, 0.461], ["O", 0.8776, 0.8362, 0.54], ["O", 0.3539, 0.0976, 0.5235], ["Hf", 0.3169, 0.931, 0.5711], ["Hf", 0.1399, 0.4293, 0.3459], ["Hf", 0.4614, 0.4667, 0.5493], ["O", 0.1972, 0.3219, 0.3008], ["Sc", 0.8681, 0.942, 0.761], ["O", 0.3426, 0.9368, 0.3293], ["O", 0.3544, 0.167, 0.3622], ["Hf", 0.0849, 0.6067, 0.5644], ["O", 0.7938, 0.985, 0.5994], ["Hf", 0.8633, 0.3026, 0.5339], ["O", 0.2655, 0.4066, 0.7813], ["H", 0.5546, 0.2681, 0.2402], ["H", 0.2014, 0.0494, 0.2437], ["H", 0.8642, 0.4579, 0.2461], ["H", 0.8449, 0.1913, 0.2512], ["H", 0.6741, 0.8182, 0.8248], ["H", 0.2403, 0.4253, 0.9212], ["H", 0.0463, 0.1619, 0.8234], ["H", 0.2892, 0.8024, 0.8672]]}, "definitions": "The barrier for holes is the channel's valence edge less the insulator's, and that for electrons is the insulator's conduction edge less the channel's. By our own rule, the glass's valence edge passes over one filled level for every 20 anions, which in oxides usually puts it 0.2 to 0.7 eV under the highest, and with nitrogen can put it further. Its conduction edge passes over up to as many empty levels that are spread over fewer than ten atoms.", "run_times": ["r²SCAN and HSE06 on the channel in our DFT code, 2 runs (3 to 12 atoms): 24 to 45 s each on 16 vCPUs (AMD EPYC, Intel Xeon).", "melt, quench and vibrations of the glass with PET-MAD, 6 runs (99 atoms): 1,914 to 2,050 s each on 4 vCPUs (AMD EPYC).", "r²SCAN relaxation of the glass in our DFT code, 6 runs (99 atoms): 105 to 473 s each on 16 vCPUs (AMD EPYC, Intel Xeon).", "levels of the glass in our DFT code, once with HSE06 and twice with dielectric-dependent PBE0, 6 runs (99 atoms): 345 to 867 s each on 16 vCPUs (AMD EPYC, Intel Xeon).", "melt and quench of the film with PET-MAD, 16 runs (133 atoms): 2,034 to 2,488 s each on 4 vCPUs (AMD EPYC).", "relaxation of the sheet on the film with PET-MAD and D3, 16 runs (169 atoms): 428 to 717 s each on 4 vCPUs (AMD EPYC).", "r²SCAN+rVV10 relaxation of the stack in our DFT code, 16 runs (169 atoms): 106 to 193 s each on 16 vCPUs (AMD EPYC)."]}